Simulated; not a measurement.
{"step": "CH3NH* → CH2NH* + H*", "face": "θ-CuAl₂(001)", "about": "Part of a network of reactions for the thermal atomic layer deposition of CuAl2 on itself. The slab was cut from the crystal at rev-vdW-DF2's lattice (a = 6.044, c = 4.870 Å), and is 7.1 Å thick, with its lowest 55% of atoms held and Al outermost. In rev-vdW-DF2 it had the lowest surface energy of 29 endings of 9 low-index faces that aren't polar, each in its smallest cell, at chemical potentials midway between those of the film's equilibria with its two neighbouring solids. In rev-vdW-DF2's tests of this slab with Cl, CO and an adatom, a finer k-mesh than the energies' moved an energy of adsorption by up to 0.07 eV (5.8%), a wider cell (where the site was the same) by 0.02 eV (1.8%), and more held layers by 0.10 eV (8.0%), where the percentages are of those energies' mean size. The film is taken to be this form of the crystal, though it may grow in another, or be amorphous.", "method": "Plane-wave PAW DFT in our DFT code. rev-vdW-DF2 made the structures and vibrations, from starts that learned potentials proposed, and r²SCAN+rVV10, optB88-vdW and RPBE are single points on those structures. optB88-vdW is close kin to rev-vdW-DF2, so their agreement shows little, and RPBE has no dispersion, so it binds large fragments too weakly. A star marks what is adsorbed. Each fragment is alone in its cell on a clean face, where a film that grows is crowded and rough. Energies are electronic, with no zero-point energy unless they say so. The slab is Al64Cu24, with its lowest 48 atoms held, in a cell of 1.46 nm² by 25 Å, with a dipole correction. Its k-mesh is 3×3 for structures and 3×3 for energies, which are extrapolated from a Gaussian smearing of 0.2 eV. Each energy had a search for lower electronic states. rev-vdW-DF2's also tested for a magnet, and the other methods have spin only where it found one. Wavenumbers are with the slab held still, so by the reduced mass the stretch of a bond to one of its atoms is too low, by up to about half where that atom is much the lighter. Reactants and products are each at their lowest found, and apart, from runs that aren't among those timed here. Atoms count as bonded within 1.22 times the sum of their covalent radii plus 0.1 Å, and hollows of different stacking aren't told apart.", "search": "The learned potential PET-MAD began 18 scans and 40 guesses with the bonds half made, and refined the lowest, which it also tried at 24 other places. Another learned potential climbed from 32 copies of the lowest tops. DFT tried 3 of the lowest paths, and a lower one may exist. Moves between sites and conformers are taken to be faster than the step. One calculator jumped between all these structures, which is the likely cause of any warning on its trajectory's energy.", "known_errors": ["Against 15 barriers of small molecules on Ru, Rh, Ir and NiAl, derived from measurements (three are those of functionals that match molecular beams, one of them RPBE), the mean absolute error was 0.41 eV (46% of the mean size) in rev-vdW-DF2, 0.50 (55%) in r²SCAN+rVV10, 0.35 (39%) in optB88-vdW and 0.16 (18%) in RPBE. On average rev-vdW-DF2 put the 7 from the gas 0.56 eV (77%) too low, the 5 splittings on the surface 0.29 eV (31%) too low and the 3 recombinations 0.28 eV (22%) too high. In rev-vdW-DF2, 29 differences between them of over 0.2 eV (0.87 on average) were 58% off, and 86% had the right sign. So rev-vdW-DF2 missed our pass mark (0.2 eV and 25%, with differences under 50% off and 85% right in sign). RPBE met it. Trends between faces are barely tested. No measured case had a halogen, a precursor or a large ligand, or was on Mo or a silicide.", "A random 162 steps were searched again on PET-MAD alone, about three times as hard and from another seed. In rev-vdW-DF2 its top was over 0.1 eV lower (about 14% of a typical barrier) in 24, and that much higher in 11. Only 10 of the lower ones were converged saddles that lead to the products, and those were at most 0.5 eV lower.", "As a test of the program alone, VASP made r²SCAN+rVV10 single points on the same structures for 1099 steps of smaller fragments without spin. Its barriers differed from our DFT code's by a mean 0.004 eV (0.6% of their mean size), and by at most 0.03."], "outcome": "The top is a saddle that was converged on DFT's forces, with a negative curvature along its mode. DFT relaxations from its two sides gave the structures before and after it. Those could stop at 0.05 eV/Å, so either may be a shelf and no true minimum.", "top_above_the_reactants_eV": {"rev-vdW-DF2": 1.41, "r²SCAN+rVV10": 1.69, "optB88-vdW": 1.36, "RPBE": 1.35, "range": "0.34 eV, 23% of their mean size (0.33 eV without RPBE)"}, "reaction_energy_eV": {"rev-vdW-DF2": 0.04, "r²SCAN+rVV10": 0.14, "optB88-vdW": -0.05, "RPBE": 0.12, "range": "0.19 eV, of values near zero (0.19 eV without RPBE)", "signs": "differ"}, "rates": {"about": "By transition-state theory, at kT/h over the highest in free energy of the top and the two sides, with no tunnelling, diffusion or count of equivalent paths. Where two fragments meet, a constant is per site, and is to be multiplied by both coverages. The adsorbate's atoms vibrate harmonically on a rigid slab, with imaginary modes and those under 50 cm⁻¹ raised to that, which understates the entropy of what is loosely bound.", "°C": [200, 300, 400], "forward": {"rev-vdW-DF2_zero_point_change_to_the_top_eV": -0.16, "rev-vdW-DF2_prefactor_over_the_top_at_300_°C_per_s": "5.0e+12", "log10_rate_constant_per_s": {"rev-vdW-DF2": [-0.7, 1.7, 3.4], "r²SCAN+rVV10": [-3.7, -0.8, 1.3], "optB88-vdW": [-0.1, 2.2, 3.8], "RPBE": [-0.1, 2.2, 3.8], "range": [3.6, 3.0, 2.5], "range_without_RPBE": [3.6, 3.0, 2.5]}}, "backward": {"rev-vdW-DF2_zero_point_change_to_the_top_eV": -0.01, "rev-vdW-DF2_prefactor_over_the_top_at_300_°C_per_s": "2.7e+13", "log10_rate_constant_per_s": {"rev-vdW-DF2": [-1.1, 1.5, 3.3], "r²SCAN+rVV10": [-3.1, -0.2, 1.9], "optB88-vdW": [-1.5, 1.1, 3.0], "RPBE": [0.3, 2.7, 4.3], "range": [3.4, 2.9, 2.4], "range_without_RPBE": [2.0, 1.7, 1.4]}}}, "in_rev-vdW-DF2": {"apart": {"CH3NH*": "N to 2 Al", "CH2NH*": "C to 1 Al; N to 2 Al", "H*": "H to 1 Al"}, "along_the_path": {"before": {"eV_against_the_top_on_the_structures_mesh": -0.75, "parting_C1–H4_Å": 1.1, "bonded": "N to 1 Al"}, "top": {"eV_against_the_top_on_the_structures_mesh": 0.0, "parting_C1–H4_Å": 2.05, "bonded": "H to 1 Al; N to 1 Al"}, "after": {"eV_against_the_top_on_the_structures_mesh": -0.03, "parting_C1–H4_Å": 2.71, "bonded": "H to 1 Al; N to 1 Al"}}, "at_the_top": {"bonds_to_the_slab_Å": {"H4–Al(s)": [1.67], "N5–Al(s)": [1.95]}, "own_bonds_Å": {"C1–H2": 1.09, "C1–H3": 1.09, "C1–N5": 1.31, "N5–H6": 1.02}, "bader_charge_e": -0.93, "bader_charges_e": {"C1": 0.59, "H2": 0.06, "H3": 0.06, "H4": -0.63, "N5": -1.38, "H6": 0.37}, "work_function_eV": {"clean": 4.06, "with_it": 3.66}, "largest_move_of_a_slab_atom_Å": 0.46, "wavenumbers_cm-1": "123i 92 197 221 328 395 558 600 896 957 1054 1341 1350 1462 1524 3021 3125 3385", "structure_Å": "C1 0.00 0.00 2.82; H2 0.19 0.99 2.39; H3 0.33 -0.20 3.84; H4 1.83 -0.36 1.95; N5 -0.78 -0.82 2.17; H6 -0.97 -1.70 2.66; Al(s) 2.26 -0.11 0.36; Al(s) -0.80 -0.94 0.22"}}, "run_times": ["a search for a fragment's poses with the learned potential PET-MAD (94 atoms): 224 s on 16 vCPUs (AMD EPYC).", "a search for a step's saddles with the learned potential PET-MAD (94 atoms): 1,241 s on 16 vCPUs (AMD EPYC).", "rev-vdW-DF2 search for a saddle and its ends in our DFT code, with the learned potential PET-MAD choosing the steps, 2 runs (94 atoms): 385 to 1,347 s each on 16 vCPUs (AMD EPYC).", "rev-vdW-DF2 relaxation of a slab in our DFT code (88 atoms): 45 s on 16 vCPUs (AMD EPYC).", "rev-vdW-DF2 single point on a slab in our DFT code, with a search for lower electronic states, 3 runs (88 to 94 atoms): 29 to 269 s each on 16 vCPUs (AMD EPYC).", "r²SCAN+rVV10 single point on a slab in our DFT code, with a search for lower electronic states, 2 runs (88 to 94 atoms): 112 to 164 s each on 16 vCPUs (AMD EPYC).", "optB88-vdW single point on a slab in our DFT code, with a search for lower electronic states, 2 runs (88 to 94 atoms): 32 to 78 s each on 16 vCPUs (AMD EPYC).", "RPBE single point on a slab in our DFT code, with a search for lower electronic states, 2 runs (88 to 94 atoms): 34 to 38 s each on 16 vCPUs (AMD EPYC).", "searches for saddles and their ends with a learned potential, and not DFT (94 atoms): 24 s on one shared H100.", "rev-vdW-DF2 force constants of an adsorbate by finite differences in our DFT code (94 atoms): 980 s on 16 vCPUs (AMD EPYC)."]}